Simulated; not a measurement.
{"formula": "La3Al4", "space_group": "Immm", "property": "plasma frequency and Fermi velocity", "method": {"name": "r²SCAN", "program": "The DFT code and BoltzTraP2 26.3.1", "known_error": "In our tests on 28 metals, its plasma frequencies missed the measured ones by 13% in the median and were mostly too high, most of all in the magnets Fe and FeSn, at 1.7 and 2.6 times the measured."}, "notes": ["BoltzTraP2 interpolated the bands from 484 irreducible k-points. The sums over the Fermi surface are at 300 K, without spin–orbit coupling. The plasma frequency is Drude's, unscreened. All electrons are taken to have one mean free path λ, which isn't calculated. Correlations that make electrons heavier are left out."], "values": {"plasma_frequency_eV": 2.05, "rms_fermi_velocity_1e5_m_per_s": 2.78, "resistivity_times_mean_free_path_1e-16_ohm_m2": 35.2, "lowest_plasma_frequency_eV": 1.46, "highest_plasma_frequency_eV": 2.79, "resistivity_times_mean_free_path_along_best_axis_1e-16_ohm_m2": 19.3, "resistivity_times_mean_free_path_along_worst_axis_1e-16_ohm_m2": 66.1}, "structure": {"cell": {"a": 4.392, "b": 4.573, "c": 19.651}, "sites": [["La", "2a", 0, 0, 0], ["La", "4j", 0.5, 0, 0.1847], ["Al", "4i", 0, 0, 0.4346], ["Al", "4j", 0.5, 0, 0.3625]], "relaxed_in": "r²SCAN", "starting_structure": "a calculated one from the Alexandria database"}, "ground_state": {"method": "r²SCAN", "program": "dft", "energy_above_hull_meV_per_atom": 49, "magnetic_order": "none"}, "notes_on_the_results": {"notes": ["The plasma frequency is 2.79 eV along a, 1.65 along b and 1.46 along c, with a root mean square of 2.05. On their own k-mesh, these sums have 0.59 states per eV and atom at the Fermi level.", "The resistivity times λ is 19.3 × 10⁻¹⁶ Ω m² along a, 54.4 along b and 66.1 along c, with a harmonic mean of 35.2."]}, "run_times": {"this_property": ["r²SCAN single point with band energies (7 atoms, 243 k-points, bands at 76 k-points): 18 s on 4 vCPUs (AMD EPYC).", "r²SCAN single point with band energies, 4 runs (7 atoms, 243 k-points): from 10 s (bands at 192 k-points) to 13 s (bands at 484 k-points) on 16 vCPUs (AMD EPYC), summing to 47 s.", "BoltzTraP2, band interpolation and Boltzmann transport, 3 runs (7 atoms, 6 bands): from 4 s (76 irreducible k-points) to 4 s (484 irreducible k-points) on 4 vCPUs (AMD EPYC), summing to 12 s.", "Together these used 15 vCPU-minutes."]}}